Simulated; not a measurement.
{"formula": "Ag10Ge4O13", "space_group": "P-1", "property": "Bader charges", "method": {"name": "r²SCAN, with Bader's analysis of the density", "program": "our DFT code", "known_error": "In our tests on over 100 crystals, our DFT code's and VASP's mean charges of an element differed by 0.01 e in the median, and by about 0.3 e at most, in perchlorates, where our DFT code's match a calculation with all the electrons."}, "notes": ["Sites are numbered by element in the order of the structure's list, and are given only where an element's atoms differ by 0.05 e or more.", "A Bader charge is not an oxidation state: in a salt it's usually smaller, and in an alloy it also counts how the atoms share the space.", "Our own script averages the atoms' charges, and gives any maximum of the density on a bond between two like atoms of a non-metal or metalloid to those atoms.", "The remaining notes are on the crystal's structure and ground state.", "r²SCAN puts Cu's and Ag's filled d levels too high, so such a compound's gap is typically 0.8 to 1.5 eV too narrow, and can close."], "structure": {"cell": {"a": 8.205, "b": 9.31, "c": 11.543, "alpha": 111.75, "beta": 97.93, "gamma": 102.54}, "sites": [["Ag", "2i", 0.0069, 0.1947, 0.0745], ["Ag", "2i", 0.1257, 0.5988, 0.1309], ["Ag", "2i", 0.1549, 0.4006, 0.4284], ["Ag", "2i", 0.1782, 0.7094, 0.4146], ["Ag", "2i", 0.2189, 0.1582, 0.56], ["Ag", "2i", 0.299, 0.0715, 0.06], ["Ag", "2i", 0.3221, 0.3658, 0.9308], ["Ag", "2i", 0.388, 0.7723, 0.0418], ["Ag", "2i", 0.4263, 0.2672, 0.407], ["Ag", "2i", 0.4316, 0.8637, 0.3216], ["Ge", "2i", 0.0773, 0.964, 0.2512], ["Ge", "2i", 0.2098, 0.5667, 0.7475], ["Ge", "2i", 0.2604, 0.9077, 0.7306], ["Ge", "2i", 0.4418, 0.509, 0.2515], ["O", "2i", 0.0099, 0.7809, 0.1161], ["O", "2i", 0.1082, 0.3853, 0.6145], ["O", "2i", 0.1066, 0.9995, 0.6902], ["O", "2i", 0.1295, 0.7193, 0.7199], ["O", "2i", 0.1739, 0.5758, 0.8945], ["O", "2i", 0.1813, 0.1302, 0.2222], ["O", "2i", 0.2113, 0.9568, 0.3796], ["O", "2i", 0.262, 0.418, 0.1212], ["O", "2i", 0.3747, 0.8795, 0.6139], ["O", "2i", 0.3848, 0.5571, 0.3983], ["O", "2i", 0.3889, 0.0154, 0.8871], ["O", "2i", 0.4248, 0.3206, 0.7572], ["O", "2i", 0.436, 0.6324, 0.761]], "relaxed_in": "r²SCAN", "starting_structure": "a calculated one from the Materials Cloud three-dimensional crystals database, as copied in the data set Massive Atomic Diversity"}, "values": {"mean_charges_e": {"Ag": 0.61, "Ge": 2.42, "O": -1.22}, "charges_of_unlike_sites_e": {"Ag1": 0.62, "Ag2": 0.61, "Ag3": 0.62, "Ag4": 0.61, "Ag5": 0.65, "Ag6": 0.6, "Ag7": 0.62, "Ag8": 0.55, "Ag9": 0.65, "Ag10": 0.57, "O1": -1.19, "O2": -1.2, "O3": -1.3, "O4": -1.29, "O5": -1.2, "O6": -1.18, "O7": -1.18, "O8": -1.18, "O9": -1.22, "O10": -1.19, "O11": -1.19, "O12": -1.18, "O13": -1.3}, "mean_basin_volumes_Å3": {"Ag": 18.5, "Ge": 7.8, "O": 13.2}}, "ground_state": {"method": "r²SCAN", "program": "our DFT code", "energy_above_hull_meV_per_atom": 22, "magnetic_order": "none"}, "run_times": {"this_property": ["Our DFT code, r²SCAN single point with Bader charges (54 atoms, 60 k-points): 61 s on 16 vCPUs (AMD EPYC)."]}}